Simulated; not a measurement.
{"formula": "LuU4O4S5", "space_group": "I4/mmm", "property": "Bader charges", "method": {"name": "r²SCAN, with Bader's analysis of the density", "program": "our DFT code", "known_error": "In our tests on over 100 crystals, our DFT code's and VASP's mean charges of an element differed by 0.01 e in the median, and by about 0.3 e at most, in perchlorates, where our DFT code's match a calculation with all the electrons."}, "notes": ["Sites are numbered by element in the order of the structure's list, and are given only where an element's atoms differ by 0.05 e or more.", "A Bader charge is not an oxidation state: in a salt it's usually smaller, and in an alloy it also counts how the atoms share the space.", "Our own script averages the atoms' charges, and gives any maximum of the density on a bond between two like atoms of a non-metal or metalloid to those atoms.", "Electrons between the atoms, as in an electride, count as an atom's unless the density has a maximum there.", "The values leave out spin–orbit coupling.", "The remaining notes are on the crystal's structure and ground state.", "A partly filled 5f shell has several states in r²SCAN, and a calculation can end in one that is up to 0.1 eV per atom above the lowest, with another gap and another ranking of the magnetic orders.", "The ground state's moments on uranium are the spins alone, without the orbital moments that spin–orbit coupling brings. The real moments on uranium, and their order, may be quite different, or they may vanish.", "r²SCAN puts the filled 5f levels of uranium too high and the empty ones too low, which can close a gap, and then makes its magnetic order unreliable.", "r²SCAN can give a metal moments that are too large, or that the real one lacks, and can choose the wrong order."], "caution": "The crystal's structure or ground state is in some doubt; see the notes after the results.", "structure": {"cell": {"a": 3.837, "c": 34.293}, "sites": [["Lu", "2a", 0, 0, 0], ["U", "4e", 0, 0, 0.1913], ["U", "4e", 0, 0, 0.3867], ["O", "8g", 0, 0.5, 0.1504], ["S", "2b", 0, 0, 0.5], ["S", "4e", 0, 0, 0.0768], ["S", "4e", 0, 0, 0.2778]], "relaxed_in": "r²SCAN", "starting_structure": "a measured one from the Crystallography Open Database"}, "values": {"mean_charges_e": {"Lu": 1.99, "U": 2.36, "O": -1.28, "S": -1.25}, "charges_of_unlike_sites_e": {"S1": -1.38, "S2": -1.29, "S3": -1.16}, "mean_basin_volumes_Å3": {"Lu": 13.8, "U": 17.5, "O": 10.7, "S": 25.2}}, "ground_state": {"method": "r²SCAN", "program": "our DFT code", "energy_above_hull_meV_per_atom": 0, "magnetic_order": "ferromagnetic", "kind_of_order_is_decided_in_this_method": false}, "notes_on_the_results": {"notes": ["The remaining notes are on the crystal's structure and ground state.", "The magnetic order is undecided, since the lowest states are too close to rank with confidence."]}, "run_times": {"this_property": ["Our DFT code, r²SCAN single point with Bader charges (14 atoms, 324 k-points, spin-polarised): 57 s on 16 vCPUs (AMD EPYC)."]}}